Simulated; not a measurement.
{"formula": "Ca2ZrSe4", "space_group": "Pbam", "property": "orbital make-up of the electronic states", "method": {"name": "r²SCAN+rVV10, with Löwdin's projections of the states", "program": "our DFT code", "known_error": "In our tests on 61 crystals, our DFT code and VASP agreed within 0.05 eV on a centre and 1 point on a share nine times in ten, but another choice of orbitals often changes a share by 10 to 60% of itself, and typically moves a centre by 0.1 eV, or by 0.3 for an early metal's d and 0.7 for a metal's p."}, "notes": ["Our DFT code projects the states on free atoms' orbitals, made orthogonal by Löwdin's method, and our own script averages over energy, so counts and shares are approximate.", "A shell's centre is the mean energy of the middle 80% of its filled states, over all its element's atoms, and its marks are the means around their 10% and 90% points. Its count includes its share of the bonds, so a formally empty shell has one too.", "Energies are from the valence-band top, and states are counted down to −17 eV. A shell may have gaps between its marks, so its centre is a mean and needn't be a level. Weight in a distant band can pull a mark far out, and the centre too.", "The shares of the highest filled and the lowest empty state are means over any states that are degenerate with them. Those within 0.3 eV can differ, since a flatter band nearby can outweigh that state.", "The rest of the states lies in shells that aren't named, such as most elements' outer s, or in no orbital, as between the atoms. Most metals' empty p shells aren't projected on, so their neighbours' counts and shares take in part of that weight.", "The empty d shell of Ca is projected on for the shares, and not for the counts.", "The d shell of Ca is wide enough to take in part of the neighbours' states, so its weight in the filled states can be too high.", "These states are calculated without spin–orbit coupling, which would split Se 4p.", "The remaining notes are on the crystal's structure and ground state.", "The gap in r²SCAN+rVV10 is typically 20 to 30% too narrow, by our tests."], "structure": {"cell": {"a": 7.302, "b": 12.232, "c": 4.029}, "sites": [["Ca", "4g", 0.0992, 0.3171, 0], ["Zr", "2b", 0, 0, 0.5], ["Se", "4g", 0.2413, 0.046, 0], ["Se", "4h", 0.118, 0.794, 0.5]], "relaxed_in": "r²SCAN+rVV10", "starting_structure": "a calculated one from the Alexandria database"}, "values": {"filled_shells": {"Zr 4d": {"electrons_per_atom": 2.5, "centre_eV": null, "lower_mark_eV": null, "upper_mark_eV": -1.5}, "Se 4p": {"electrons_per_atom": 5.0, "centre_eV": -2.18, "lower_mark_eV": -3.6, "upper_mark_eV": -0.8}}, "shares_within_0.3_eV_of_the_valence_band_top_percent": {"Se 4p": 93, "Ca 3d": 3, "Zr 4d": 2, "the rest": 2}, "shares_within_0.3_eV_of_the_conduction_band_bottom_percent": {"Zr 4d": 79, "Se 4p": 10, "Ca 3d": 4, "the rest": 7}, "shares_of_the_highest_filled_state_percent": {"Se 4p": 95, "Ca 3d": 3, "the rest": 2}, "shares_of_the_lowest_empty_state_percent": {"Zr 4d": 79, "Ca 3d": 8, "Se 4p": 6, "the rest": 7}}, "ground_state": {"method": "r²SCAN+rVV10", "program": "our DFT code", "energy_above_hull_meV_per_atom": 53, "magnetic_order": "none"}, "notes_on_the_results": {"notes": ["Part of Zr 4d lies far down, among the s bands, which pull its lower mark down to −8.9 eV, and can pull its centre too, which comes out at −3.00 eV, so neither is given as a value."]}, "run_times": {"this_property": ["Our DFT code, r²SCAN+rVV10 single point with density of states, 2 runs (14 atoms, 72 k-points, 560-point k-mesh for the density of states): 41 to 47 s each on 16 vCPUs (AMD EPYC).", "Of these, the runs added for the analysis of the shells (methods run: r²SCAN+rVV10) used 11 vCPU-minutes.", "Of these, the runs added for the analysis of the band edges (methods run: r²SCAN+rVV10) used 13 vCPU-minutes.", "A calculation may also rest on runs that weren't added for it."]}}